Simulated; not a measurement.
{"formula": "MgRh4Al3", "space_group": "P4/mmm", "property": "relaxed structure and formation energy", "method": {"name": "r²SCAN", "program": "dft", "known_error": "On alloys and other crystals with few anions or none in our tests, it missed measured formation enthalpies by 0.05 eV per atom and volumes by 1.5% on average. Its competing phases and elements may have used any of our builds. Put on one zero, their energies agreed within 0.13 meV per atom in nine of ten, but about one magnetic run in fifty ended in another state."}, "notes": ["A learned potential took the relaxation's first steps, and DFT finished it. No distortion of lower symmetry was looked for, except any that an order of spins or orbitals brings, so the crystal may be unstable against one.", "The hull is built from a list of measured and predicted phases of these elements, in the same method. Most of those were relaxed by a learned potential and then loosely by DFT, which in a few left the potential's cell as it was.", "In our tests the cohesive energies of 22 transition metals missed by 0.4 eV per atom on average, and a compound carries its elements' errors in proportion.", "The states at the Fermi level are averaged over about 0.1 eV.", "A label such as Al1 counts that element's sites, in the structure's order.", "The formation energy is relative to hcp Mg, fcc Rh and fcc Al.", "Our list of phases has no other structure of this formula, so none was compared."], "structure": {"cell": {"a": 4.235, "c": 6.006}, "sites": [["Mg", "1a", 0, 0, 0], ["Rh", "4i", 0, 0.5, 0.2569], ["Al", "1b", 0, 0, 0.5], ["Al", "1c", 0.5, 0.5, 0], ["Al", "1d", 0.5, 0.5, 0.5]], "relaxed_in": "r²SCAN", "before_relaxation": {"source": "a calculated one from the Alexandria database", "space_group": "P4/mmm", "cell": {"a": 4.272, "c": 6.053}, "sites": [["Mg", "1a", 0, 0, 0], ["Rh", "4i", 0, 0.5, 0.257], ["Al", "1b", 0, 0, 0.5], ["Al", "1c", 0.5, 0.5, 0], ["Al", "1d", 0.5, 0.5, 0.5]]}}, "values": {"formation_energy_eV_per_atom": -1.063, "energy_above_hull_meV_per_atom": 0, "cohesive_energy_eV_per_atom": 5.34, "band_gap_eV": 0.0, "states_at_fermi_level_per_eV_per_atom": 0.18, "unenhanced_sommerfeld_coefficient_mJ_per_K2_per_mol_of_atoms": 0.41, "density_g_per_cm3": 7.97, "volume_Å3_per_atom": 13.46, "magnetic_order": "none", "dimensions_of_bonding": 3, "is_polar": false, "nearest_neighbours_Å": {"Rh–Al": 2.57, "Mg–Rh": 2.62}, "neighbours": {"Mg": "8 Rh at 2.62 Å and 6 Al (4 at 2.99 and 2 at 3.00 Å)", "Rh": "6 Al (4 at 2.57 and 2 at 2.62 Å), 2 Mg at 2.62 Å and 6 Rh (1 at 2.92, 4 at 2.99 and 1 at 3.09 Å)", "Al1": "8 Rh at 2.57 Å, 4 Al at 2.99 Å and 2 Mg at 3.00 Å", "Al2": "8 Rh at 2.62 Å, 4 Mg at 2.99 Å and 2 Al at 3.00 Å", "Al3": "8 Rh at 2.57 Å and 6 Al (4 at 2.99 and 2 at 3.00 Å)"}, "lowest_mixture_of_other_formulas": [{"formula": "MgRh6Al5", "space_group": "Immm", "share_of_atoms": 0.5, "formation_energy_eV_per_atom": -1.107, "structure_is_from": "Alexandria"}, {"formula": "MgRh3Al2", "space_group": "P-3m1", "share_of_atoms": 0.5, "formation_energy_eV_per_atom": -1.011, "structure_is_by_analogy": true}], "energy_above_that_mixture_meV_per_atom": -4}, "notes_on_the_results": {"notes": ["The relaxed crystal is itself among the listed phases, one from Alexandria.", "No lower state came from starting with parallel spins."]}, "run_times": {"relaxation_and_ground_state": ["The learned potential PET-MAD, first guess at the structure, which DFT may not use (8 atoms): 10 s on 4 vCPUs (AMD EPYC).", "r²SCAN single point, 5 runs (8 atoms): from 6 s (96 k-points, spin-polarised) to 13 s (810 k-points) on 4 vCPUs, summing to 43 s.", "r²SCAN relaxation (8 atoms, 384 k-points, 6 steps): 9 s on 4 vCPUs (AMD EPYC).", "r²SCAN single point with band energies (8 atoms, 392 k-points, bands at 207 k-points): 10 s on 4 vCPUs (AMD EPYC).", "Together these used 4.8 vCPU-minutes."]}}